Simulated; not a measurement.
{"formula": "SrRu2Zn2B", "space_group": "P4/mmm", "property": "electric field gradients and quadrupole couplings", "method": {"name": "r²SCAN", "program": "dft", "known_error": "In our tests on 74 crystals, none a known magnet or with a U, 83 quadrupole couplings lay typically 10% from the measured ones, but small ones can be far off, and in four salts with nearly degenerate d orbitals Fe's Mössbauer splittings were mostly 1.6 to 3 times too large."}, "notes": ["The gradients are for atoms at rest. Vzz is the tensor's principal value of largest size. A coupling is the size of eQVzz/h, for the isotope's tabulated quadrupole moment Q (Stone, IAEA, INDC(NDS)-0833, 2021).", "The gradients are those of the magnetic state, whose order, uneven filling of the orbitals or slight distortion can give a site a gradient or an asymmetry that the structure's symmetry forbids. Where it makes a site's atoms differ, the largest is given. An NQR line leaves out the hyperfine field of that order, which would split it."], "caution": "Some of these results are doubtful; see the notes after them.", "values": {"sites": {"Sr": {"Vzz_1e21_V_per_m2": -8.0, "asymmetry": 0.0, "isotope": "87Sr", "quadrupole_coupling_size_MHz": 59.0, "highest_NQR_line_MHz": 9.84}, "Ru": {"Vzz_1e21_V_per_m2": 13.8, "asymmetry": 0.56, "isotope": "101Ru", "quadrupole_coupling_size_MHz": 154, "highest_NQR_line_MHz": 43.7}, "Zn": {"Vzz_1e21_V_per_m2": -0.82, "asymmetry": 0.0, "isotope": "67Zn", "quadrupole_coupling_size_MHz": 2.42, "highest_NQR_line_MHz": 0.726}, "B": {"Vzz_1e21_V_per_m2": 1.94, "asymmetry": 0.0, "Vzz_axis": "along c", "isotope": "11B", "quadrupole_coupling_size_MHz": 1.9, "highest_NQR_line_MHz": 0.952}}}, "structure": {"cell": {"a": 4.207, "c": 5.659}, "sites": [["Sr", "1a", 0, 0, 0], ["Ru", "2e", 0, 0.5, 0.5], ["Zn", "2h", 0.5, 0.5, 0.2423], ["B", "1b", 0, 0, 0.5]], "relaxed_in": "r²SCAN", "starting_structure": "a calculated one, made by putting other elements into a structure from the Materials Project or the Crystallography Open Database and relaxing it with the learned potential PET-OMat"}, "ground_state": {"method": "r²SCAN", "program": "dft", "energy_above_hull_meV_per_atom": 30, "magnetic_order": "ferromagnetic", "kind_of_order_is_decided_in_this_method": false}, "notes_on_the_results": {"notes": ["By Löwdin's projections, B's p orbital along the axis of Vzz holds 0.68 electrons, and the two across it 0.92 each on average. These counts move charge from anions to cations, so they compare only between sites with like neighbours, and to about 0.03 electron. In our tests such counts followed large changes of a gradient, but not always those of about 10%.", "At Sr, Ru and Zn, a coarser mesh of k-points may change the gradient by up to a quarter, or by 0.04 × 10²¹ V/m² where it is small.", "The remaining notes are on the crystal's structure and ground state.", "The magnetic order is undecided, since the lowest states are too close to rank with confidence. DFT often gives a metal weak moments that the real one lacks, so this one's may not be real."]}, "run_times": {"this_property": ["r²SCAN single point with electric field gradients, 2 runs (6 atoms, spin-polarised): 24 s (1,936 k-points) and 42 s (3,920 k-points) on 16 vCPUs (AMD EPYC).", "r²SCAN single point (6 atoms, 864 k-points, spin-polarised): 51 s on 4 vCPUs (AMD EPYC).", "Together these used 21 vCPU-minutes."]}}